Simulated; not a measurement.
{"formula": "C6H14ClNO5", "space_group": "P2_1", "property": "orbital make-up of the electronic states", "method": {"name": "r²SCAN+rVV10, with Löwdin's projections of the states", "program": "our DFT code", "known_error": "In our tests on 61 crystals, our DFT code and VASP agreed within 0.05 eV on a centre and 1 point on a share nine times in ten, but another choice of orbitals often changes a share by 10 to 60% of itself, and typically moves a centre by 0.1 eV, or by 0.3 for an early metal's d and 0.7 for a metal's p."}, "notes": ["Our DFT code projects the states on free atoms' orbitals, made orthogonal by Löwdin's method, and our own script averages over energy, so counts and shares are approximate.", "A shell's centre is the mean energy of the middle 80% of its filled states, over all its element's atoms, and its marks are the means around their 10% and 90% points. Its count includes its share of the bonds, so a formally empty shell has one too.", "Energies are from the valence-band top, and states are counted down to −12 eV. A shell may have gaps between its marks, so its centre is a mean and needn't be a level. Weight in a distant band can pull a mark far out, and the centre too.", "The shares of the highest filled and the lowest empty state are means over any states that are degenerate with them. Those within 0.3 eV can differ, since a flatter band nearby can outweigh that state.", "The rest of the states lies in shells that aren't named, such as most elements' outer s, or in no orbital, as between the atoms.", "The remaining notes are on the crystal's structure and ground state.", "In a crystal of molecules, the gap in r²SCAN+rVV10 was typically 35 to 45% narrower than by G₀W₀ in our tests."], "caution": "Some of these results are doubtful; see the notes after them.", "values": {"filled_shells": {"C 2p": {"electrons_per_atom": 2.6, "centre_eV": -5.32, "lower_mark_eV": -9.3, "upper_mark_eV": -1.4}, "H 1s": {"electrons_per_atom": 0.6, "centre_eV": -5.66, "lower_mark_eV": -10.1, "upper_mark_eV": -1.8}, "O 2p": {"electrons_per_atom": 4.7, "centre_eV": -3.52, "lower_mark_eV": -8.4, "upper_mark_eV": -0.6}, "N 2p": {"electrons_per_atom": 4.0, "centre_eV": -7.06, "lower_mark_eV": -9.1, "upper_mark_eV": -3.7}, "Cl 3p": {"electrons_per_atom": 5.7, "centre_eV": -0.84, "lower_mark_eV": -1.9, "upper_mark_eV": -0.4}}, "shares_within_0.3_eV_of_the_valence_band_top_percent": {"O 2p": 66, "C 2p": 22, "Cl 3p": 5, "H 1s": 2, "N 2p": 1, "the rest": 3}, "shares_within_0.3_eV_of_the_conduction_band_bottom_percent": {"H 1s": 41, "C 2p": 18, "O 2p": 4, "N 2p": 1, "Cl 3p": 1, "the rest": 36}, "shares_of_the_highest_filled_state_percent": {"O 2p": 64, "C 2p": 21, "Cl 3p": 8, "H 1s": 2, "N 2p": 1, "the rest": 3}, "shares_of_the_lowest_empty_state_percent": {"H 1s": 39, "C 2p": 16, "O 2p": 3, "Cl 3p": 1, "N 2p": 1, "the rest": 39}}, "structure": {"cell": {"a": 6.947, "b": 9.087, "c": 7.634, "beta": 111.44}, "sites": [["C", "2a", 0.005, 0, 0.4309], ["C", "2a", 0.1009, 0.7715, 0.0743], ["C", "2a", 0.1527, 0.8861, 0.2281], ["C", "2a", 0.2088, 0.9857, 0.598], ["C", "2a", 0.3587, 0.8575, 0.3894], ["C", "2a", 0.3942, 0.9779, 0.5371], ["H", "2a", 0.0476, 0.2988, 0.0351], ["H", "2a", 0.1262, 0.4821, 0.5241], ["H", "2a", 0.1462, 0.6551, 0.7294], ["H", "2a", 0.1045, 0.122, 0.767], ["H", "2a", 0.1586, 0.9934, 0.1642], ["H", "2a", 0.215, 0.5787, 0.1954], ["H", "2a", 0.2206, 0.7727, 0.013], ["H", "2a", 0.2027, 0.8854, 0.6744], ["H", "2a", 0.2539, 0.208, 0.6671], ["H", "2a", 0.3606, 0.1003, 0.8503], ["H", "2a", 0.3505, 0.751, 0.454], ["H", "2a", 0.4109, 0.0828, 0.4735], ["H", "2a", 0.4291, 0.3635, 0.245], ["H", "2a", 0.4698, 0.4418, 0.7389], ["O", "2a", -0.0017, 0.1397, 0.3531], ["O", "2a", 0.0112, 0.3861, 0.6995], ["O", "2a", 0.0804, 0.6271, 0.1388], ["O", "2a", 0.4205, 0.4581, 0.3036], ["O", "2a", 0.4758, 0.3485, 0.6764], ["N", "2a", 0.2332, 0.1113, 0.7275], ["Cl", "2a", 0.4765, 0.6594, 0.8493]], "relaxed_in": "r²SCAN+rVV10", "starting_structure": "a measured one from the Crystallography Open Database"}, "ground_state": {"method": "r²SCAN+rVV10", "program": "our DFT code", "energy_above_hull_meV_per_atom": 180, "magnetic_order": "none"}, "notes_on_the_results": {"notes": ["What a shell has below the lowest energy that is counted, as in the 2s bands of N, O and F, is left out, so its count can be short. That limit may run through a band here, so the marks and centres of H 1s may depend on it."]}, "run_times": {"this_property": ["Our DFT code, r²SCAN+rVV10 single point with density of states (54 atoms, 48 k-points, 432-point k-mesh for the density of states): 4.4 min on 16 vCPUs (Intel Xeon)."]}}